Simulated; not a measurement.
{"formula": "ScNbH4", "space_group": "P4/mmm", "property": "orbital make-up of the electronic states", "method": {"name": "r²SCAN, with Löwdin's projections of the states", "program": "our DFT code", "known_error": "In our tests on 61 crystals, our DFT code and VASP agreed within 0.05 eV on a centre and 1 point on a share nine times in ten, but another choice of orbitals often changes a share by 10 to 60% of itself, and typically moves a centre by 0.1 eV, or by 0.3 for an early metal's d and 0.7 for a metal's p."}, "notes": ["Our DFT code projects the states on free atoms' orbitals, made orthogonal by Löwdin's method, and our own script averages over energy, so counts and shares are approximate.", "A shell's centre is the mean energy of the middle 80% of its filled states, over all its element's atoms, and its marks are the means around their 10% and 90% points. Its count includes its share of the bonds, so a formally empty shell has one too.", "Energies are from the Fermi level, and states are counted down to −12 eV, or −17 for Sc 3d and Nb 4d. A shell may have gaps between its marks, so its centre is a mean and needn't be a level. Weight in a distant band can pull a mark far out, and the centre too.", "Densities of states are of both spins, and are converged to about 5%, except beside narrow peaks and in dips. Those at the Fermi level are averaged over about 0.1 eV, so beside a steep edge they take in its tail.", "The rest of the states lies in shells that aren't named, such as most elements' outer s, or in no orbital, as between the atoms. Most metals' empty p shells aren't projected on, so their neighbours' counts and shares take in part of that weight.", "The d shell of Sc is wide enough to take in part of the neighbours' states, so its weight in the filled states and at the Fermi level can be too high."], "caution": "The crystal's structure or ground state is in some doubt; see the notes after the results.", "values": {"filled_shells": {"Sc 3d": {"electrons_per_atom": 1.9, "centre_eV": -3.31, "lower_mark_eV": -7.0, "upper_mark_eV": -0.5}, "Nb 4d": {"electrons_per_atom": 4.4, "centre_eV": -3.17, "lower_mark_eV": -7.0, "upper_mark_eV": -0.4}, "H 1s": {"electrons_per_atom": 1.1, "centre_eV": -6.37, "lower_mark_eV": -8.4, "upper_mark_eV": -4.8}}, "states_at_the_fermi_level_per_eV_per_atom": 0.27, "mean_states_per_eV_per_atom_in_ranges_from_the_fermi_level": {"−1.5 to 0 eV": 0.25, "−0.3 to 0 eV": 0.24, "0 to 0.3 eV": 0.26, "0 to 1.5 eV": 0.35}, "shares_at_the_fermi_level_percent": {"Nb 4d": 69, "Sc 3d": 28, "H 1s": 1, "the rest": 2}, "states_at_the_fermi_level_per_eV_per_atom_of_its_element": {"Sc 3d": 0.45, "Nb 4d": 1.13, "H 1s": 0.004}}, "structure": {"cell": {"a": 3.331, "c": 4.498}, "sites": [["Sc", "1a", 0, 0, 0], ["Nb", "1d", 0.5, 0.5, 0.5], ["H", "4i", 0, 0.5, 0.2659]], "relaxed_in": "r²SCAN", "starting_structure": "a calculated one, made by putting other elements into a structure from the Materials Project or the Crystallography Open Database and relaxing it with the learned potential PET-OMat"}, "ground_state": {"method": "r²SCAN", "program": "our DFT code", "energy_above_hull_meV_per_atom": 18, "magnetic_order": "antiferromagnetic", "kind_of_order_is_decided_in_this_method": false}, "notes_on_the_results": {"notes": ["Within 1.5 eV of the Fermi level the density of states, per eV and atom and averaged over about 0.1 eV, is highest (0.49) at +0.70 eV. It stays above half of that from +0.18 to +1.38 eV. Within 1.5 eV of the Fermi level it is lowest (0.20) at −0.15 eV.", "The remaining notes are on the crystal's structure and ground state.", "The magnetic order is undecided, since the lowest states are too close to rank with confidence. Only some starts reach its moments, and DFT often gives such a metal moments that the real one lacks, so this one's may not be real."]}, "run_times": {"this_property": ["Our DFT code, r²SCAN single point with density of states (12 atoms, 484 k-points, 3,200-point k-mesh for the density of states, spin-polarised): 13 s on 16 vCPUs (Intel Xeon)."]}}